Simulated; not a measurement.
{"formula": "Th2Rh3IrSi4", "space_group": "P-4m2", "property": "band gap", "method": {"name": "HSE06, without phonons or spin–orbit coupling", "program": "dft", "known_error": "In our tests HSE06 closed several narrow gaps, of up to 0.3 eV, and an optical one of 0.75 eV. A zero can also be false where the real crystal has a lower symmetry."}, "structure": {"cell": {"a": 4.163, "c": 9.933}, "sites": [["Th", "2g", 0, 0.5, 0.2567], ["Rh", "1a", 0, 0, 0], ["Rh", "2g", 0, 0.5, 0.6252], ["Ir", "1b", 0.5, 0.5, 0], ["Si", "1c", 0.5, 0.5, 0.5], ["Si", "1d", 0, 0, 0.5], ["Si", "2g", 0, 0.5, 0.8703]], "relaxed_in": "r²SCAN", "starting_structure": "a calculated one from the Alexandria database"}, "values": {"band_gap_eV": 0.0, "band_gap_with_spin_orbit_eV": null}, "ground_state": {"method": "r²SCAN", "program": "dft", "energy_above_hull_meV_per_atom": 12, "band_gap_eV": 0.0, "band_gap_with_spin_orbit_eV": 0.0, "magnetic_order": "none"}, "notes_on_the_results": {"notes": ["HSE06 with spin–orbit coupling wasn't run, since so plain a metal would have no gap with it either."]}, "run_times": {"this_property": ["HSE06 single point with band energies (10 atoms, 147 k-points, bands at 7 k-points): 57 s on 16 vCPUs (Intel Xeon)."]}}